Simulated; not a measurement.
{"material": "amorphous La₅₃Zr₄₇ oxynitride with 25% N", "family": "amorphous high-κ oxides", "design": {"base": "La", "second": "Zr", "second_percent": 47, "third": null, "third_percent": 0, "fourth": null, "fourth_percent": 0, "nitrogen": 25}, "nominal_atomic_percent": {"La": 20.85, "N": 15.17, "O": 45.5, "Zr": 18.49}, "method": "One cell of this glass, which learned potentials quenched from the melt and DFT then relaxed. One cell's values scatter about the glass's. Springs kept the hot anions from pairing. So fast a quench leaves more disorder than a real glass has, and the composition may really crystallise or unmix. VASP then calculated the cells in r²SCAN+rVV10 at one k-point, without spin. A cell counts as relaxed if no force is over 0.15 eV/Å. A learned potential proposes how the ions follow a strain or a field, and directions in which it slides are pinned. That can leave one cell's modulus a fifth too high. The moduli are Voigt's averages, an upper bound. Neighbours are counted within 1.32 times the cation's usual distance to its three nearest anions, and their means are over the cations. The mean bond length averages each kind of bond's median. The formation energy is from the elements' crystals and molecules, whose runs had their own cutoff and k-meshes, with no correction. The electrons' responses are plain r²SCAN's. The spectrum is of independent electrons on a finer mesh, with the empty bands raised by HSE06's shift. Tauc's line is fitted where α is 30,000 to 200,000 per cm, and no gap is given where it ends well below the cells' lowest transitions. The index is at 633 nm, from ε∞ in a finite field, with that spectrum's dispersion.", "check_against_measurements": {"summary": "Against measurements on dense films and bulk glasses of oxides and oxynitrides, this method's mean error, and its root-mean-square error in a change, were: density 1% low and 5% (45 cases); Young's modulus 18% low and 21% (29 cases); index 1% high and 3% (34 cases); dielectric constant κ 3% low and 37% (76 cases); Tauc gap 13% low and 23% (31 cases, and 1 with no value). Over amorphous materials of all sorts, they were 1% high and 2% for 50 bond lengths, and 1% high and 13% for 53 coordination numbers. No formation energy or thermal conductivity was compared.", "properties": {"density": {"bar": "met", "least_change_taken_as_resolved": "12%"}, "Young's modulus": {"bar": "missed, with an error in a change of 21% (23% among films), against a bar of 11% and 64% for predicting no change", "least_change_taken_as_resolved": "26%"}, "refractive index": {"bar": "missed, with an error in a change of 4.1% among films, against a bar of 3.5% and 19% for predicting no change", "least_change_taken_as_resolved": "7%"}, "dielectric constant κ": {"bar": "missed, with an error in a change of 37% (45% among films), against a bar of 15% and 90% for predicting no change", "least_change_taken_as_resolved": "57%"}, "Tauc gap": {"bar": "missed, with an error in a change of 23%, against a bar of 9% and 39% for predicting no change", "least_change_taken_as_resolved": "26%"}, "mean bond length": {"bar": "missed, with an error in a change of 2.7% among films, against a bar of 2% and 22% for predicting no change", "least_change_taken_as_resolved": "4%"}, "mean coordination number": {"bar": "missed, with an error in a change of 13% (15% among films), against a bar of 10% and 69% for predicting no change", "least_change_taken_as_resolved": "17%"}}}, "known_limit": "In the comparison with measurements, five of nine films with much La or Zr had a calculated κ of 1.6 to 1.8 times the measured one, though two of LaLuO₃ had a third too little. So a rise in κ that comes from adding either may not be real.", "atoms_in_the_cell": {"La": 20, "N": 16, "O": 44, "Zr": 19}, "density_g_per_cm3": 5.904, "youngs_modulus_gpa": 105.648, "mean_coordination": 6.077, "mean_bond_length_angstrom": 2.329, "formation_energy_ev_per_atom": -3.101, "bulk_modulus_gpa": 99.637, "shear_modulus_gpa": 39.919, "failures": [], "structure_from_the_learned_potential": {"cubic_cell_side_angstrom": 11.531, "positions_angstrom": {"La": [[4.524, 7.788, 4.146], [9.888, 6.701, 4.023], [1.023, 2.722, 10.61], [6.272, 1.644, 8.023], [1.837, 0.72, 1.924], [9.758, 9.496, 6.827], [7.1, 6.717, 7.43], [7.45, 8.617, 2.055], [3.669, 1.227, 5.377], [8.319, 1.227, 0.428], [8.312, 2.935, 4.937], [7.135, 10.868, 4.916], [9.437, 7.068, 11.276], [10.658, 3.223, 2.212], [1.194, 8.136, 1.768], [7.062, 9.953, 10.243], [3.736, 4.519, 8.059], [9.656, 1.232, 8.604], [1.32, 6.368, 10.236], [3.523, 4.347, 1.881]], "N": [[9.271, 7.302, 6.339], [10.857, 0.844, 2.557], [3.013, 9.611, 2.918], [9.476, 10.62, 4.4], [8.702, 10.453, 0.852], [4.784, 11.374, 9.234], [3.229, 11.2, 0.195], [5.784, 3.896, 3.164], [4.868, 9.084, 11.119], [0.687, 6.951, 8.001], [3.535, 5.458, 3.99], [2.347, 7.855, 5.399], [10.709, 3.707, 8.12], [0.463, 9.93, 6.458], [9.071, 6.091, 9.031], [1.531, 9.87, 9.101]], "O": [[9.904, 8.058, 2.014], [6.447, 1.425, 4.355], [11.506, 8.165, 11.016], [5.98, 10.138, 3.07], [3.037, 6.548, 0.386], [7.623, 0.632, 9.767], [11.052, 5.112, 11.081], [10.78, 2.609, 4.78], [3.014, 10.604, 6.498], [7.403, 6.562, 3.101], [10.116, 2.415, 10.953], [0.662, 6.307, 3.221], [1.53, 0.376, 4.404], [1.264, 3.163, 1.628], [8.234, 1.25, 6.697], [0.248, 9.356, 3.473], [11.156, 1.012, 6.785], [0.362, 10.408, 0.853], [11.213, 5.163, 5.624], [3.85, 1.771, 2.967], [8.203, 4.726, 0.146], [4.965, 6.041, 6.499], [3.139, 2.391, 0.101], [6.037, 2.658, 0.424], [4.984, 2.948, 9.536], [7.208, 7.708, 11.422], [5.783, 8.908, 5.718], [5.41, 5.813, 9.697], [6.866, 9.143, 8.095], [5.659, 5.272, 0.813], [2.102, 4.35, 9.575], [8.007, 2.539, 2.36], [5.121, 7.907, 1.877], [0.353, 0.654, 9.473], [2.04, 4.374, 6.313], [5.772, 0.263, 0.982], [2.06, 1.841, 7.1], [7.726, 3.365, 9.315], [7.216, 4.705, 5.821], [4.781, 3.087, 6.363], [5.487, 0.089, 6.462], [3.752, 8.55, 8.313], [9.838, 10.21, 9.176], [9.17, 4.661, 3.255]], "Zr": [[6.328, 4.198, 10.594], [4.608, 1.258, 11.019], [5.252, 4.584, 5.103], [1.266, 11.515, 7.617], [4.533, 10.043, 1.501], [10.97, 0.516, 4.634], [1.838, 8.486, 7.405], [11.491, 10.158, 10.355], [10.234, 10.367, 2.218], [5.018, 9.837, 7.319], [1.793, 9.781, 4.647], [7.333, 4.784, 2.146], [10.506, 5.989, 7.418], [9.519, 4.244, 9.864], [5.856, 1.907, 2.545], [0.365, 3.176, 6.514], [5.027, 7.086, 11.489], [3.461, 10.061, 10.03], [1.746, 5.915, 4.924]]}}, "structure_relaxed_by_dft": {"cubic_cell_side_angstrom": 11.523, "positions_angstrom": {"La": [[4.55, 7.784, 4.123], [9.844, 6.662, 4.028], [1.028, 2.711, 10.564], [6.26, 1.659, 8.003], [1.854, 0.74, 1.924], [9.743, 9.518, 6.787], [7.076, 6.73, 7.432], [7.465, 8.638, 2.055], [3.663, 1.243, 5.39], [8.305, 1.241, 0.451], [8.296, 2.919, 4.907], [7.109, 10.858, 4.968], [9.431, 7.003, 11.324], [10.662, 3.274, 2.123], [1.17, 8.112, 1.799], [7.114, 9.937, 10.209], [3.74, 4.529, 8.052], [9.641, 1.216, 8.605], [1.287, 6.364, 10.213], [3.474, 4.361, 1.855]], "N": [[9.264, 7.304, 6.337], [10.858, 0.866, 2.516], [3.02, 9.592, 2.914], [9.44, 10.648, 4.363], [8.736, 10.448, 0.797], [4.761, 11.376, 9.226], [3.261, 11.187, 0.218], [5.742, 3.901, 3.157], [4.919, 9.1, 11.101], [0.732, 6.896, 7.932], [3.521, 5.476, 3.978], [2.371, 7.853, 5.381], [10.741, 3.697, 8.146], [0.458, 9.908, 6.461], [9.146, 6.096, 9.058], [1.512, 9.836, 9.102]], "O": [[9.897, 8.06, 2.045], [6.412, 1.411, 4.37], [11.475, 8.14, 11.034], [5.986, 10.123, 3.105], [3.017, 6.586, 0.357], [7.593, 0.665, 9.788], [11.063, 5.049, 11.135], [10.725, 2.595, 4.771], [3.009, 10.576, 6.49], [7.381, 6.566, 3.091], [10.101, 2.396, 10.944], [0.642, 6.292, 3.232], [1.544, 0.392, 4.404], [1.296, 3.18, 1.666], [8.218, 1.216, 6.698], [0.254, 9.42, 3.479], [11.156, 1.006, 6.769], [0.38, 10.393, 0.84], [11.201, 5.115, 5.638], [3.831, 1.745, 2.991], [8.199, 4.685, 0.158], [4.973, 6.045, 6.498], [3.113, 2.354, 0.094], [6.002, 2.67, 0.443], [4.977, 2.95, 9.535], [7.221, 7.696, 11.423], [5.757, 8.895, 5.735], [5.444, 5.815, 9.656], [6.847, 9.134, 8.084], [5.651, 5.28, 0.79], [2.118, 4.363, 9.581], [7.955, 2.54, 2.381], [5.124, 7.921, 1.848], [0.345, 0.642, 9.48], [2.067, 4.336, 6.289], [5.786, 0.271, 1.012], [2.066, 1.825, 7.129], [7.725, 3.393, 9.268], [7.226, 4.726, 5.774], [4.803, 3.104, 6.369], [5.452, 0.087, 6.483], [3.741, 8.519, 8.336], [9.806, 10.214, 9.152], [9.157, 4.651, 3.21]], "Zr": [[6.323, 4.192, 10.58], [4.624, 1.252, 11.019], [5.257, 4.6, 5.096], [1.266, 11.501, 7.63], [4.549, 10.029, 1.519], [10.974, 0.528, 4.587], [1.841, 8.466, 7.389], [11.457, 10.128, 10.355], [10.239, 10.377, 2.192], [4.974, 9.824, 7.332], [1.823, 9.785, 4.641], [7.295, 4.778, 2.14], [10.503, 6.0, 7.4], [9.531, 4.229, 9.84], [5.823, 1.897, 2.561], [0.361, 3.164, 6.501], [5.031, 7.095, 11.454], [3.46, 10.056, 10.049], [1.744, 5.913, 4.938]]}}, "run_times": ["melt and quench on the learned potential PET-MAD-S 1.6 (with VASP's single points, to correct its pressure), 6 runs (99 to 102 atoms): 6,893 to 10,833 s each on 4 vCPUs (AMD EPYC, Intel Xeon).", "r²SCAN+rVV10 relaxation in VASP, 6 runs (99 to 102 atoms): 535 to 3,373 s each on 16 vCPUs (AMD EPYC, Intel Xeon).", "r²SCAN response to a field in VASP, 4 runs (99 to 102 atoms): 2,706 to 5,158 s each on 16 vCPUs (AMD EPYC, Intel Xeon).", "r²SCAN+rVV10 force constants in VASP, 4 runs (99 to 102 atoms): 1,245 to 1,795 s each on 16 vCPUs (AMD EPYC, Intel Xeon).", "r²SCAN+rVV10 elastic constants in VASP, 6 runs (99 to 102 atoms): 2,046 to 5,085 s each on 16 vCPUs (AMD EPYC, Intel Xeon).", "HSE06 levels in VASP, 4 runs (99 to 102 atoms): 488 to 1,560 s each on 16 vCPUs (AMD EPYC, Intel Xeon).", "r²SCAN optical spectrum in VASP, 4 runs (99 to 102 atoms): 1,593 to 1,848 s each on 16 vCPUs (AMD EPYC)."]}